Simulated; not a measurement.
{"step": "CH2NH* → CH2N* + H*", "face": "ZrSi₂(021)", "about": "Part of a network of reactions for the thermal atomic layer deposition of ZrSi2 on itself. The slab was cut from the crystal at rev-vdW-DF2's lattice (a = 3.698, b = 14.789, c = 3.674 Å), and is 8.9 Å thick, with its lowest 56% of atoms held and Si outermost. In rev-vdW-DF2 it had the lowest surface energy, by only 2.8%, of 36 endings of 9 low-index faces that aren't polar, each in its smallest cell, at chemical potentials midway between those of the film's equilibria with its two neighbouring solids. In rev-vdW-DF2's tests of this slab with Cl, CO and an adatom, a finer k-mesh than the energies' moved an energy of adsorption by up to 0.02 eV (1.3%), a wider cell (where the site was the same) by 0.03 eV (2.3%), and more held layers by 0.10 eV (7.1%), where the percentages are of those energies' mean size. By rev-vdW-DF2's static energies this ending would take up more Si even at the film's Si-poor limit, so a lone fragment here binds to a face that would probably be partly covered.", "method": "Plane-wave PAW DFT in our DFT code. rev-vdW-DF2 made the structures and vibrations, from starts that learned potentials proposed, and r²SCAN+rVV10, optB88-vdW and RPBE are single points on those structures. optB88-vdW is close kin to rev-vdW-DF2, so their agreement shows little, and RPBE has no dispersion, so it binds large fragments too weakly. A star marks what is adsorbed. Each fragment is alone in its cell on a clean face, where a film that grows is crowded and rough. Energies are electronic, with no zero-point energy unless they say so. The slab is Zr18Si36, with its lowest 30 atoms held, in a cell of 0.92 nm² by 25 Å, with a dipole correction. Its k-mesh is 2×2 shifted for structures and 3×3 for energies, which are extrapolated from a Gaussian smearing of 0.2 eV. Each energy had a search for lower electronic states. rev-vdW-DF2's also tested for a magnet, and the other methods have spin only where it found one. Wavenumbers are with the slab held still, so by the reduced mass the stretch of a bond to one of its atoms is too low, by up to about half where that atom is much the lighter. Reactants and products are each at their lowest found, and apart, from runs that aren't among those timed here. Free molecules and solids were relaxed in rev-vdW-DF2 too, in cells and meshes of their own, and each method has one cutoff for them and the slab. Atoms count as bonded within 1.22 times the sum of their covalent radii plus 0.1 Å, and hollows of different stacking aren't told apart.", "search": "The learned potential PET-MAD began 18 scans and 40 guesses with the bonds half made, and refined the lowest, which it also tried at 24 other places. Another learned potential climbed from 32 copies of the lowest tops. DFT tried 4 of the lowest paths, and a lower one may exist. Moves between sites and conformers are taken to be faster than the step. One calculator jumped between all these structures, which is the likely cause of any warning on its trajectory's energy.", "known_errors": ["Against 15 barriers of small molecules on Ru, Rh, Ir and NiAl, derived from measurements (three are those of functionals that match molecular beams, one of them RPBE), the mean absolute error was 0.41 eV (46% of the mean size) in rev-vdW-DF2, 0.50 (55%) in r²SCAN+rVV10, 0.35 (39%) in optB88-vdW and 0.16 (18%) in RPBE. On average rev-vdW-DF2 put the 7 from the gas 0.56 eV (77%) too low, the 5 splittings on the surface 0.29 eV (31%) too low and the 3 recombinations 0.28 eV (22%) too high. In rev-vdW-DF2, 29 differences between them of over 0.2 eV (0.87 on average) were 58% off, and 86% had the right sign. So rev-vdW-DF2 missed our pass mark (0.2 eV and 25%, with differences under 50% off and 85% right in sign). RPBE met it. Trends between faces are barely tested. No measured case had a halogen, a precursor or a large ligand, or was on Mo or a silicide.", "A random 162 steps were searched again on PET-MAD alone, about three times as hard and from another seed. In rev-vdW-DF2 its top was over 0.1 eV lower (about 14% of a typical barrier) in 24, and that much higher in 11. Only 10 of the lower ones were converged saddles that lead to the products, and those were at most 0.5 eV lower.", "As a test of the program alone, VASP made r²SCAN+rVV10 single points on the same structures for 1099 steps of smaller fragments without spin. Its barriers differed from our DFT code's by a mean 0.004 eV (0.6% of their mean size), and by at most 0.03."], "outcome": "The top is a saddle that was converged on DFT's forces, with a negative curvature along its mode. DFT relaxations from its two sides gave the structures before and after it. Those could stop at 0.05 eV/Å, so either may be a shelf and no true minimum.", "top_above_the_reactants_eV": {"rev-vdW-DF2": 1.1, "r²SCAN+rVV10": 1.27, "optB88-vdW": 1.15, "RPBE": 1.27, "range": "0.17 eV, 14% of their mean size (0.17 eV without RPBE)"}, "top_above_the_free_molecule_eV": {"rev-vdW-DF2": -0.85, "r²SCAN+rVV10": -0.88, "optB88-vdW": -0.76, "RPBE": 0.1, "range": "0.98 eV, 151% of their mean size (0.12 eV without RPBE)", "signs": "differ, but only by RPBE's"}, "reaction_energy_eV": {"rev-vdW-DF2": -0.4, "r²SCAN+rVV10": -0.3, "optB88-vdW": -0.41, "RPBE": -0.22, "range": "0.19 eV, 57% of their mean size (0.11 eV without RPBE)", "signs": "agree"}, "rates": {"about": "By transition-state theory, at kT/h over the highest in free energy of the top and the two sides, with no tunnelling, diffusion or count of equivalent paths. Where two fragments meet, a constant is per site, and is to be multiplied by both coverages. The adsorbate's atoms vibrate harmonically on a rigid slab, with imaginary modes and those under 50 cm⁻¹ raised to that, which understates the entropy of what is loosely bound.", "°C": [200, 300, 400], "forward": {"rev-vdW-DF2_zero_point_change_to_the_top_eV": -0.2, "rev-vdW-DF2_prefactor_over_the_top_at_300_°C_per_s": "1.2e+13", "log10_rate_constant_per_s": {"rev-vdW-DF2": [3.4, 5.2, 6.4], "r²SCAN+rVV10": [1.6, 3.6, 5.1], "optB88-vdW": [2.8, 4.7, 6.0], "RPBE": [1.6, 3.7, 5.2], "range": [1.8, 1.6, 1.3], "range_without_RPBE": [1.8, 1.6, 1.3]}}, "backward": {"rev-vdW-DF2_zero_point_change_to_the_top_eV": -0.05, "rev-vdW-DF2_prefactor_over_the_top_at_300_°C_per_s": "7.7e+12", "log10_rate_constant_per_s": {"rev-vdW-DF2": [-2.6, 0.2, 2.1], "r²SCAN+rVV10": [-3.4, -0.5, 1.5], "optB88-vdW": [-3.3, -0.4, 1.6], "RPBE": [-2.5, 0.2, 2.1], "range": [0.9, 0.7, 0.6], "range_without_RPBE": [0.8, 0.7, 0.6]}}, "from_the_gas": {"about": "Of an ideal gas that is trapped at every collision, and then either leaves or takes this step, on 15 sites a nm².", "collisions_per_site_and_s_at_10_Pa": [15000.0, 14000.0, 13000.0], "log10_chance_per_collision": {"rev-vdW-DF2": [0.0, 0.0, 0.0], "r²SCAN+rVV10": [0.0, 0.0, 0.0], "optB88-vdW": [0.0, 0.0, 0.0], "RPBE": [-4.7, -4.6, -4.5], "range": [4.7, 4.6, 4.5], "range_without_RPBE": [0.0, 0.0, 0.0]}}}, "in_rev-vdW-DF2": {"apart": {"CH2NH*": "C to 1 Si; N to 1 Si and 1 Zr", "CH2N*": "C to 1 Zr; N to 1 Si and 2 Zr", "H*": "H to 1 Si and 1 Zr"}, "along_the_path": {"before": {"eV_against_the_top_on_the_structures_mesh": -0.36, "parting_N4–H5_Å": 1.04, "bonded": "C to 1 Si and 1 Zr; N to 1 Si and 2 Zr; H to 1 Zr"}, "top": {"eV_against_the_top_on_the_structures_mesh": 0.0, "parting_N4–H5_Å": 1.35, "bonded": "C to 1 Si and 1 Zr; N to 1 Si and 2 Zr; H to 1 Zr"}, "after": {"eV_against_the_top_on_the_structures_mesh": -1.4, "parting_N4–H5_Å": 2.73, "bonded": "C to 1 Zr; N to 1 Si and 2 Zr; H to 1 Si and 1 Zr"}}, "at_the_top": {"bonds_to_the_slab_Å": {"C1–Si(s)": [2.33], "C1–Zr(s)": [2.44], "N4–Si(s)": [1.87], "N4–Zr(s)": [2.36, 2.43], "H5–Zr(s)": [2.02]}, "own_bonds_Å": {"C1–H2": 1.1, "C1–H3": 1.1, "C1–N4": 1.46, "N4–H5": 1.35}, "bader_charge_e": -1.33, "bader_charges_e": {"C1": -0.08, "H2": 0.07, "H3": 0.06, "N4": -1.44, "H5": 0.06}, "work_function_eV": {"clean": 4.95, "with_it": 4.45}, "d_band_centre_of_the_bonded_atoms_when_clean_eV": 1.31, "largest_move_of_a_slab_atom_Å": 0.18, "wavenumbers_cm-1": "1320i 224 242 331 382 440 595 850 873 1072 1134 1375 1564 2959 3020", "structure_Å": "C1 0.00 0.00 0.96; H2 0.40 -0.80 1.59; H3 0.02 0.95 1.51; N4 -1.32 -0.33 0.42; H5 -1.10 -1.66 0.41; Zr(s) -0.37 1.13 -1.17; Si(s) 1.80 -0.36 -0.48; Zr(s) -2.37 -1.85 -1.16; Si(s) -2.87 0.68 0.18"}}, "notes": ["No barrier was sought between the gas and its adsorbed state."], "run_times": ["a search for a fragment's poses with the learned potential PET-MAD (59 atoms): 266 s on 16 vCPUs (Intel Xeon).", "a search for a step's saddles with the learned potential PET-MAD (59 atoms): 417 s on 16 vCPUs (AMD EPYC).", "rev-vdW-DF2 search for a saddle and its ends in our DFT code, with the learned potential PET-MAD choosing the steps, 2 runs (59 atoms): 220 to 251 s each on 16 vCPUs (AMD EPYC, Intel Xeon).", "rev-vdW-DF2 relaxation of a slab in our DFT code (54 atoms): 18 s on 16 vCPUs (AMD EPYC).", "rev-vdW-DF2 single point on a slab in our DFT code, with a search for lower electronic states, 3 runs (54 to 59 atoms): 11 to 252 s each on 16 vCPUs (AMD EPYC, Intel Xeon).", "r²SCAN+rVV10 single point on a slab in our DFT code, with a search for lower electronic states, 2 runs (54 to 59 atoms): 65 to 105 s each on 16 vCPUs (AMD EPYC, Intel Xeon).", "optB88-vdW single point on a slab in our DFT code, with a search for lower electronic states, 2 runs (54 to 59 atoms): 50 to 63 s each on 16 vCPUs (Intel Xeon).", "RPBE single point on a slab in our DFT code, with a search for lower electronic states, 2 runs (54 to 59 atoms): 14 to 16 s each on 16 vCPUs (AMD EPYC).", "searches for saddles and their ends with a learned potential, and not DFT (59 atoms): 20 s on one shared H100.", "rev-vdW-DF2 force constants of an adsorbate by finite differences in our DFT code (59 atoms): 538 s on 16 vCPUs (Intel Xeon)."]}